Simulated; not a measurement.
{"formula": "Ca3Pt8As", "space_group": "R3m", "property": "orbital make-up of the electronic states", "method": {"name": "r²SCAN, with Löwdin's projections of the states", "program": "our DFT code", "known_error": "In our tests on 61 crystals, our DFT code and VASP agreed within 0.05 eV on a centre and 1 point on a share nine times in ten, but another choice of orbitals often changes a share by 10 to 60% of itself, and typically moves a centre by 0.1 eV, or by 0.3 for an early metal's d and 0.7 for a metal's p."}, "notes": ["Our DFT code projects the states on free atoms' orbitals, made orthogonal by Löwdin's method, and our own script averages over energy, so counts and shares are approximate.", "A shell's centre is the mean energy of the middle 80% of its filled states, over all its element's atoms, and its marks are the means around their 10% and 90% points. Its count includes its share of the bonds, so a formally empty shell has one too.", "Energies are from the Fermi level, and states are counted down to −12 eV, or −17 for As 4s and As 4p. A shell may have gaps between its marks, so its centre is a mean and needn't be a level. Weight in a distant band can pull a mark far out, and the centre too.", "Densities of states are of both spins, and are converged to about 5%, except beside narrow peaks and in dips. Those at the Fermi level are averaged over about 0.1 eV, so beside a steep edge they take in its tail.", "The rest of the states lies in shells that aren't named, such as most elements' outer s, or in no orbital, as between the atoms. Most metals' empty p shells aren't projected on, so their neighbours' counts and shares take in part of that weight.", "The empty d shell of Ca is projected on for the shares, and not for the counts.", "The d shell of Ca is wide enough to take in part of the neighbours' states, so its weight at the Fermi level can be too high.", "These states are calculated without spin–orbit coupling, which would split Pt 5d."], "structure": {"cell": {"a": 5.431, "c": 26.601}, "sites": [["Ca", "3a", 0, 0, 0], ["Ca", "3a", 0, 0, 0.133], ["Ca", "3a", 0, 0, 0.5221], ["Pt", "3a", 0, 0, 0.3175], ["Pt", "3a", 0, 0, 0.8218], ["Pt", "9b", 0.1615, 0.8385, 0.4061], ["Pt", "9b", 0.1673, 0.8327, 0.9026], ["As", "3a", 0, 0, 0.6704]], "relaxed_in": "r²SCAN", "starting_structure": "a calculated one from the Alexandria database"}, "values": {"filled_shells": {"Pt 5d": {"electrons_per_atom": 9.1, "centre_eV": -3.26, "lower_mark_eV": -5.5, "upper_mark_eV": -1.2}, "As 4s": {"electrons_per_atom": 1.8, "centre_eV": -11.17, "lower_mark_eV": -12.5, "upper_mark_eV": -3.2}, "As 4p": {"electrons_per_atom": 3.5, "centre_eV": -4.04, "lower_mark_eV": -6.5, "upper_mark_eV": -0.4}}, "states_at_the_fermi_level_per_eV_per_atom": 0.44, "mean_states_per_eV_per_atom_in_ranges_from_the_fermi_level": {"−1.5 to 0 eV": 0.65, "−0.3 to 0 eV": 0.56, "0 to 0.3 eV": 0.51, "0 to 1.5 eV": 0.39}, "shares_at_the_fermi_level_percent": {"Pt 5d": 62, "As 4p": 12, "Ca 3d": 7, "the rest": 18}, "states_at_the_fermi_level_per_eV_per_atom_of_its_element": {"Ca 3d": 0.12, "Pt 5d": 0.41, "As 4s": 0.007, "As 4p": 0.66}}, "ground_state": {"method": "r²SCAN", "program": "our DFT code", "energy_above_hull_meV_per_atom": 65, "magnetic_order": "none"}, "notes_on_the_results": {"notes": ["Within 1.5 eV of the Fermi level the density of states, per eV and atom and averaged over about 0.1 eV, is highest (1.49) at the lower end of that range. Within 1.5 eV of the Fermi level it is lowest (0.20) at +0.95 eV."]}, "run_times": {"this_property": ["Our DFT code, r²SCAN single point with density of states, 2 runs (12 atoms, 8×8×8 k-mesh, 14×14×14 k-mesh for the density of states): 55 s to 1.7 min each on 16 vCPUs (AMD EPYC).", "Of these, the runs added for the analysis of the shells (methods run: r²SCAN) used 15 vCPU-minutes.", "Of these, the runs added for the analysis of the Fermi level (methods run: r²SCAN) used 27 vCPU-minutes.", "A calculation may also rest on runs that weren't added for it."]}}